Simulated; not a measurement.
{"formula": "NiRu4Ir7", "space_group": "P-1", "property": "orbital make-up of the electronic states", "method": {"name": "r²SCAN, with Löwdin's projections of the states", "program": "our DFT code", "known_error": "In our tests on 61 crystals, our DFT code and VASP agreed within 0.05 eV on a centre and 1 point on a share nine times in ten, but another choice of orbitals often changes a share by 10 to 60% of itself, and typically moves a centre by 0.1 eV, or by 0.3 for an early metal's d and 0.7 for a metal's p."}, "notes": ["Our DFT code projects the states on free atoms' orbitals, made orthogonal by Löwdin's method, and our own script averages over energy, so counts and shares are approximate.", "A shell's centre is the mean energy of the middle 80% of its filled states, over all its element's atoms, and its marks are the means around their 10% and 90% points. Its count includes its share of the bonds, so a formally empty shell has one too.", "Energies are from the Fermi level, and states are counted down to −12 eV. A shell may have gaps between its marks, so its centre is a mean and needn't be a level. Weight in a distant band can pull a mark far out, and the centre too.", "Densities of states are of both spins, and are converged to about 5%, except beside narrow peaks and in dips. Those at the Fermi level are averaged over about 0.1 eV, so beside a steep edge they take in its tail.", "The rest of the states lies in shells that aren't named, such as most elements' outer s, or in no orbital, as between the atoms. Most metals' empty p shells aren't projected on, so their neighbours' counts and shares take in part of that weight.", "These states are calculated without spin–orbit coupling, which would split Ir 5d."], "caution": "The crystal's structure or ground state is in some doubt; see the notes after the results.", "structure": {"cell": {"a": 4.649, "b": 5.372, "c": 7.116, "alpha": 100.92, "beta": 109.04, "gamma": 90.04}, "sites": [["Ni", "1a", 0, 0, 0], ["Ru", "2i", 0.0007, 0.8336, 0.3365], ["Ru", "2i", 0.4995, 0.5834, 0.3333], ["Ir", "1c", 0, 0.5, 0], ["Ir", "2i", 0.0027, 0.3336, 0.3384], ["Ir", "2i", 0.497, 0.2493, 0.9992], ["Ir", "2i", 0.5, 0.9177, 0.6662]], "relaxed_in": "r²SCAN", "starting_structure": "a calculated one from the Alexandria database"}, "values": {"filled_shells": {"Ni 3d": {"electrons_per_atom": 8.8, "centre_eV": -2.04, "lower_mark_eV": -4.1, "upper_mark_eV": -0.7}, "Ru 4d": {"electrons_per_atom": 7.2, "centre_eV": -3.33, "lower_mark_eV": -6.4, "upper_mark_eV": -0.7}, "Ir 5d": {"electrons_per_atom": 7.8, "centre_eV": -3.9, "lower_mark_eV": -6.5, "upper_mark_eV": -1.0}}, "states_at_the_fermi_level_per_eV_per_atom": 0.96, "mean_states_per_eV_per_atom_in_ranges_from_the_fermi_level": {"−1.5 to 0 eV": 1.08, "−0.3 to 0 eV": 0.93, "0 to 0.3 eV": 0.93, "0 to 1.5 eV": 1.07}, "shares_at_the_fermi_level_percent": {"Ir 5d": 47, "Ru 4d": 37, "Ni 3d": 10, "the rest": 5}, "states_at_the_fermi_level_per_eV_per_atom_of_its_element": {"Ni 3d": 1.13, "Ru 4d": 1.07, "Ir 5d": 0.78}}, "ground_state": {"method": "r²SCAN", "program": "our DFT code", "energy_above_hull_meV_per_atom": 35, "magnetic_order": "antiferromagnetic", "kind_of_order_is_decided_in_this_method": false}, "notes_on_the_results": {"notes": ["Within 1.5 eV of the Fermi level the density of states, per eV and atom and averaged over about 0.1 eV, is highest (1.39) at −1.35 eV. Within 1.5 eV of the Fermi level it is lowest (0.91) at −0.10 eV.", "The remaining notes are on the crystal's structure and ground state.", "The magnetic order is undecided, since the lowest states are too close to rank with confidence. Only some starts reach its moments, and DFT often gives such a metal moments that the real one lacks, so this one's may not be real.", "The moments vanish in a run with spin–orbit coupling, so the magnetic order that is given may exist only without it."]}, "run_times": {"this_property": ["Our DFT code, r²SCAN single point with density of states (24 atoms, 192 k-points, 1,050-point k-mesh for the density of states, spin-polarised): 13 min on 16 vCPUs (Intel Xeon)."]}}